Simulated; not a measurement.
{"formula": "Ba3CdTa2O9", "space_group": "P-3m1", "property": "point defect", "of": {"defect": "N on O's site", "site": ["O", "3e", 0.5, 0, 0]}, "method": {"name": "DD-RSH-CAM supercell at one k-point, with the atoms held where r²SCAN left them after a search in PBEsol, and corrected for its size", "program": "VASP 6.6.1, with our DFT code for the band gap and the permittivities, and pydefect 0.10.1 for the correction", "known_error": "Four deep acceptors' levels were 0.4 to 1.2 eV deeper than measured."}, "notes": ["Only the nearest neighbours are listed, so longer bonds may be left out.", "The remaining notes are on the crystal's structure and ground state.", "In a wide-gap oxide of Ti, V, Nb, Ta, Mo or W, the gap in r²SCAN is typically 0 to 15% below the measured edge of absorption, by our tests.", "With spin–orbit coupling a gap in r²SCAN is usually too narrow, so it needn't be nearer the real one than the gap without."], "caution": "Some of these results are doubtful; see the notes after them.", "structure": {"cell": {"a": 5.885, "c": 7.273}, "sites": [["Ba", "1a", 0, 0, 0], ["Ba", "2d", "1/3", "2/3", 0.3369], ["Cd", "1b", 0, 0, 0.5], ["Ta", "2d", "1/3", "2/3", 0.832], ["O", "3e", 0.5, 0, 0], ["O", "6i", 0.1767, 0.8233, 0.6864]], "relaxed_in": "r²SCAN", "starting_structure": "a calculated one from the Materials Project"}, "values": {"host_band_gap_eV": 6.29, "stable_charges": null, "transition_levels": [{"charges": "+3/+2", "above_valence_band_eV": 1.92, "below_conduction_band_eV": 4.37}, {"charges": "+2/0", "above_valence_band_eV": null, "below_conduction_band_eV": null}, {"charges": "0/-1", "above_valence_band_eV": 2.85, "below_conduction_band_eV": 3.43}]}, "ground_state": {"method": "r²SCAN", "program": "our DFT code", "energy_above_hull_meV_per_atom": 0, "magnetic_order": "none"}, "notes_on_the_results": {"notes": ["Charges from +3 to −1 were calculated, in a supercell of 90 atoms whose images lie 10.2 Å apart. There, at one mean-value k-point, away from Γ, VASP relaxed 16 defect structures with PBEsol, and then, with r²SCAN, the best at each charge that the defect held. A relaxation stops, often at its first step in the second functional, once it is predicted to gain under 4 meV more in the first or 8 meV in the second, and that gain is counted. One that runs out of steps may have up to 50 meV left. The size correction (after Kumagai and Oba) uses a static permittivity of 32 to 52 by axis. Of two sites it is on the one that is lowest at a charge of −1, by 0.06 eV in PBEsol. Its other charges were started only there, and on another site its levels may differ.", "VASP then ran DD-RSH-CAM on five of the defect's structures and on the perfect cell, with the atoms held. Those are the states that were stable in r²SCAN or might become so, and the hybrid hasn't tested any other charge. The valence-band top is the perfect cell's highest level, moved by r²SCAN's step from its k-point to the true top, and the gap of 6.3 eV is DD-RSH-CAM's by our DFT code. These values leave out spin–orbit coupling, which narrows the ground state's gap by 0.14 eV. DD-RSH-CAM's share of exact exchange falls from 100% at short range to 23% at long range, which is the inverse of the crystal's electronic permittivity, and is half way between at 0.3 Å. Where a band edge is made of d levels whose shell isn't full, DD-RSH-CAM's gap can be far too wide: by 1 to 3 eV in the monoxides from MnO to NiO (Liu et al., 2020, J. Phys.: Condens. Matter 32, 015502). In our tests it is 0.7 eV too wide in TiO₂, whose shell is empty, and in LiCoO₂, whose cobalt has no moment, it is 6.5 eV where HSE06 gives 4.2.", "At a charge of +1 it was run only without spin, between two states that have spin. So a lower state there may have been missed, and the level that skips it isn't settled.", "As the Fermi level rises through the gap, the defect's charge seems to go from +3 to +2, then 0, then −1. (+3/+2) lies 1.92 eV above the valence-band top and 4.37 eV below the conduction-band bottom. (+2/0) isn't settled, and came out 2.72 eV above the valence-band top and 3.57 eV below the conduction-band bottom. It takes more than one electron at once (negative U), and there the charge +1 lies 0.13 eV higher. (0/−1) lies 2.85 eV above the valence-band top and 3.43 eV below the conduction-band bottom.", "Counting from the valence-band top, the study from r²SCAN's energies, in HSE06's gap of 5.1 eV, has (+3/+2) at 0.95 eV; (+2/0) at 1.76 eV; (0/−1) at 1.93 eV. That puts (+3/+2) 4.15 eV, (+2/0) 3.33 eV and (0/−1) 3.16 eV below HSE06's conduction-band bottom.", "At a charge of −1, it has 2 Ta at 2.02 Å and 4 Ba at 2.88 to 3.04 Å, where O had 2 Ta at 2.09 Å and 4 Ba at 2.94 to 2.98 Å. At a charge of 0, with one unpaired electron and 66% of the atoms' spin on one N, it has 2 Ta at 2.14 Å and 4 Ba at 2.90 to 3.05 Å, where O had 2 Ta at 2.09 Å and 4 Ba at 2.94 to 2.98 Å. At a charge of +2, with one unpaired electron and 61% of the atoms' spin on one N, it has 1 O at 1.38 Å, 2 Ta at 2.20 to 2.27 Å and 4 Ba at 3.04 to 3.17 Å, where O had 2 Ta at 2.09 Å and 4 Ba at 2.94 to 2.98 Å, and one O atom has moved 1.4 Å towards the defect's site. At a charge of +3, it has 2 O at 1.46 Å, 2 Ta at 2.24 Å and 1 Ba at 3.02 Å, where O had 2 Ta at 2.09 Å and 4 Ba at 2.94 to 2.98 Å (of which 3 Ba are now 3.15 to 3.23 Å away), and 2 O atoms have moved 1.4 to 1.5 Å towards the defect's site.", "At a charge of +3, DD-RSH-CAM leaves a force of 1.0 eV/Å, net of any in the perfect cell, on an atom, so that state might gain up to some tenths of an eV by relaxing."]}, "run_times": {"this_property": ["Our DFT code, r²SCAN DFPT permittivity and Born charges with their ground state (15 atoms, 4×4×4 k-mesh, further k-points of its own for the field's response): 13 s on 16 vCPUs (AMD EPYC).", "Our DFT code, RPA@r²SCAN dielectric matrix at one q-point with its ground state (15 atoms, 9 k-points, 910 empty bands, 150 eV screening cutoff): 22 s on 16 vCPUs (Intel Xeon).", "Our DFT code, DD-RSH-CAM single point (15 atoms, 36 k-points): 20 s on 16 vCPUs (Intel Xeon).", "Our DFT code, DD-RSH-CAM's screened stand-in single point with band energies (15 atoms, 36 k-points, bands at 3 k-points): 44 s on 16 vCPUs (Intel Xeon).", "Our DFT code, r²SCAN single point (15 atoms, 4×4×4 k-mesh): 4 s on 4 vCPUs (AMD EPYC 9R45).", "Our DFT code, HSE06 single point with band energies (15 atoms, 36 k-points, bands at 3 k-points): 76 s on 16 vCPUs (Intel Xeon).", "Our DFT code, r²SCAN single point with band energies (15 atoms, 100 k-points, bands at 4 k-points): 16 s on 4 vCPUs (Intel Xeon).", "Our DFT code, r²SCAN DFPT Γ-point phonons, permittivity and Born charges with their ground state (15 atoms, 4×4×4 k-mesh, further k-points of its own for the field's response): 34 s on 16 vCPUs (AMD EPYC).", "pydefect, finite-size charge corrections, 21 runs: 1 to 4 s each on 4 vCPUs, summing to 49 s.", "Its runs, timed or not, include those on the perfect crystal, and the semilocal search for the defect's structures."]}}